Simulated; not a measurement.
{"formula": "Ba2P2Se6", "space_group": "P2_1/c", "property": "point defect", "of": {"defect": "Ba vacancy"}, "method": {"name": "r²SCAN+rVV10 supercell at one k-point, searched from several starting structures in PBEsol, corrected for its size, and set against HSE06's band edges", "program": "VASP 6.6.1, with our DFT code for the band edges and the permittivity, and pydefect 0.10.1 for the correction", "known_error": "This sort of defect wasn't checked systematically, but donors' levels deeper than 0.1 eV were 0.4 eV from measured ones on average, and anion vacancies' 0.6 eV; formation energies were 0.5 eV off for Schottky and Frenkel pairs, nearly all in halides, and a like calculation of neutral oxygen vacancies was 0.8 eV off."}, "notes": ["Charges from +2 to −2 were calculated, in a supercell of 60 atoms whose images lie 10.6 Å apart. There, at one mean-value k-point, away from Γ, VASP relaxed 13 defect structures with PBEsol, and then, with r²SCAN+rVV10, the best at each charge that the defect held. A relaxation stops, often at its first step in the second functional, once it is predicted to gain under 4 meV more in the first or 8 meV in the second, and that gain is counted. One that runs out of steps may have up to 50 meV left. The size correction (after Kumagai and Oba) uses a static permittivity of 8.8 to 10.3 by axis.", "The remaining notes are on the crystal's structure and ground state.", "The gap in r²SCAN+rVV10 is typically 20 to 30% too narrow, by our tests."], "caution": "Some of these results are doubtful; see the notes after them.", "values": {"host_band_gap_eV": 3.13, "stable_charges": null, "transition_levels": [{"charges": "-1/-2", "above_valence_band_eV": null, "below_conduction_band_eV": null}], "formation_energy_with_fermi_level_at_valence_band_top_eV": {"-1": null, "-2": 3.44}, "formation_energy_with_fermi_level_in_mid_gap_eV": 0.31, "growth_for_these_energies": {"favours_the_defect": "most", "chemical_potentials_from_elements_at_0_K_eV": {"Ba": -5.89}, "in_equilibrium_with": ["solid P₂Se₇ (structure by analogy)", "solid P₂Se₃ (structure by analogy)"]}, "opposite_growth": {"chemical_potentials_from_elements_at_0_K_eV": {"Ba": -4.15}, "in_equilibrium_with": ["elemental P", "solid BaSe from the Materials Project"], "adds_to_formation_energy_eV": 1.75}}, "structure": {"cell": {"a": 7.045, "b": 7.857, "c": 12.437, "beta": 123.68}, "sites": [["Ba", "4e", 0.2099, 0.0921, 0.2499], ["P", "4e", 0.1049, 0.6117, 0.0598], ["Se", "4e", 0.1455, 0.2022, 0.9633], ["Se", "4e", 0.2839, 0.7063, 0.9734], ["Se", "4e", 0.3257, 0.5175, 0.2571]], "relaxed_in": "r²SCAN+rVV10", "starting_structure": "a measured one from the Crystallography Open Database"}, "ground_state": {"method": "r²SCAN+rVV10", "program": "our DFT code", "energy_above_hull_meV_per_atom": 0, "magnetic_order": "none"}, "notes_on_the_results": {"notes": ["Aligned by the mean electrostatic potential, HSE06's valence-band top lies 0.33 eV below r²SCAN+rVV10's, and its conduction-band bottom 0.26 eV above r²SCAN+rVV10's, whose gap is 2.54 eV with the supercell's settings. Unless it is said below, a deep level stays put while those edges move, so its depth changes by that edge's shift.", "The level (−1/−2) isn't settled: at a charge of −1, its hole might trap itself in so polar a crystal, and no distortion that would trap it was calculated. At a charge of 0 the hole has a wide orbital made of the band's own states, so that hole's energy is counted from the valence-band top, and moves with it from r²SCAN to HSE06.", "At a charge of 0, with two unpaired electrons, its 9 nearest Se (at first 3.35 to 3.77 Å away) move by under 0.05 Å on average, and its 3 nearest P (at first 3.96 to 4.04 Å away) move by under 0.05 Å on average. At a charge of −2, its 9 nearest Se (at first 3.35 to 3.77 Å away) move by up to 0.1 Å outwards and 0.1 Å inwards, and its 3 nearest P (at first 3.96 to 4.04 Å away) move by under 0.05 Å on average.", "The spin isn't settled, since with no unpaired electrons the charge of 0 lies only about 0.02 eV higher than with two.", "These further numbers aren't settled. A state at a charge of −1 isn't counted, since a carrier might trap itself more deeply. If it is counted, then by r²SCAN+rVV10's own states, at +2, +1, 0, −1 and −2, (0/−1) lies 0.26 eV above the valence-band top, and (−1/−2) lies 0.57 eV above the valence-band top. A carrier in a wide orbital is counted from its band edge there, and moves with it from r²SCAN to HSE06. The energy of so spread a hole depends on the cell. At its one k-point, the perfect crystal's highest filled level lies 0.02 eV below the valence-band top.", "A separate search, for the crystal's doping limits, found this defect lower, with a formation energy at the valence-band top of 2.87 eV at a charge of −1. So which charges are stable isn't settled, nor is any level or energy that this undercuts. Two or more of the vacancy's holes can bond the anions around it in many ways, and the search began from few of those. In our tests on cations' vacancies a wider one lowered some states by over 1 eV, and changed the stable charges of 25 of 38, mostly by adding a positive one low in the gap. So at the charges that hold that many holes the energy may be too high, and a stable charge or a level may be missing or wrong. Whether a charge more positive than −1 is stable isn't known, since that turns on an energy that this method can't give.", "These numbers aren't settled, and are only for information. The charges that came out stable are 0 and −2. With the Fermi level at the valence-band top, the formation energy came out at 2.90 eV at a charge of +2, 2.62 eV at +1, 2.60 eV at 0 and 3.19 eV or less at −1. A bound isn't a run's energy, but that of the next charge with a weakly bound carrier added. Counted from the valence-band top, the runs put the level (0/−2) at 0.42 eV.", "With the Fermi level less than 1.41 eV below the conduction-band bottom its energy is below zero, so it would form until it had pushed the Fermi level back.", "Each charge's spin was chosen at a k-point that splits degenerate levels, and in PBEsol unless another came close there, so a higher one may be the true one. HSE06 often makes so wide a gap too narrow, by a few tenths of an eV or, in the widest, by over 2 eV, so levels may lie further from one edge or both than is given, and one just inside the true gap may be missed. The edges' error also passes into the formation energies of charged states, and of those with a shallow or localised carrier.", "The remaining notes are on the crystal's structure and ground state.", "Learned potentials relaxed some other structures of this formula and put them higher, and DFT didn't calculate them, so one may still be lower."]}, "run_times": {"this_property": ["Our DFT code, r²SCAN single point, 2 runs (20 atoms): 11 s (24 k-points) and 58 s (72 k-points) on 4 vCPUs (Intel Xeon).", "Our DFT code, r²SCAN single point with band energies, 2 runs (20 atoms, 24 k-points): 19 s (bands at 65 k-points) and 27 s (bands at 55 k-points) on 16 vCPUs (AMD EPYC).", "Our DFT code, r²SCAN single point with band energies, 2 runs (20 atoms): 26 s (24 k-points, bands at 15 k-points) and 27 s (36 k-points, bands at 4 k-points) on 4 vCPUs.", "Our DFT code, HSE06 single point with band energies (20 atoms, 24 k-points, bands at 3 k-points): 3.5 min on 32 vCPUs (AMD EPYC).", "Our DFT code, r²SCAN DFPT Γ-point phonons, permittivity and Born charges with their ground state (20 atoms, 36 k-points, further k-points of its own for the field's response): 2.4 min on 16 vCPUs (AMD EPYC).", "pydefect, finite-size charge corrections, 15 runs: 2 to 5 s each on 4 vCPUs, summing to 37 s.", "Its runs, timed or not, include those on the perfect crystal, and any on an element, but not those behind its hull of competing phases."]}}